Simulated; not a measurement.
{"formula": "CdSe2O5", "space_group": "C2/c", "property": "Seebeck coefficient against doping and temperature", "of": {"carriers": "holes"}, "method": {"name": "Boltzmann equation at a constant relaxation time, on HSE06's bands with spin–orbit coupling, as our own script fitted them to its levels and r²SCAN's", "program": "The DFT code and BoltzTraP2 26.3.1", "known_error": "In our only tests with gaps over 1 eV in r²SCAN, on three oxides and TiCoSb, whose gaps reach 2.2 eV, it fell short of all 14 measured coefficients, typically by a third."}, "notes": ["BoltzTraP2 interpolated the bands from 270 k-points that symmetry leaves distinct, and misses further points near the edges by about 2 meV.", "Each mass is that of one parabolic band with as many holes and the same conductivity or Seebeck coefficient.", "The values without an axis are for grains of all orientations side by side. In so low a symmetry the axes are the conductivity's principal ones, which are found anew at each doping and temperature.", "While one sign of carrier conducts, the coefficient depends on how the relaxation time changes with energy, and not on its length. The second set of values has scattering in proportion to the density of states, which in doped crystals missed measurements by more, nearly always falling short, and sometimes had the wrong sign.", "Doping only moves the Fermi level in the static crystal's bands, which is crude at 10²¹ per cm³. Phonon drag and polarons are left out, and whether the crystal can be so doped or so heated isn't calculated.", "The remaining notes are on the crystal's structure and ground state.", "The gap in r²SCAN is typically 20 to 30% too narrow, by our tests."], "caution": "Some of these results are doubtful; see the notes after them.", "values": {"net_doping_per_cm3": [1e+18, 1e+19, 1e+20, 1e+21], "seebeck_coefficient_microvolt_per_K": {"300 K": [689, 491, 296, 117], "600 K": [767, 569, 371, 178], "900 K": [805, 607, 408, 212]}, "seebeck_coefficient_with_scattering_by_density_of_states_microvolt_per_K": {"300 K": [618, 420, 230, 79], "600 K": [720, 522, 325, 143], "900 K": [782, 583, 386, 199]}, "seebeck_coefficient_by_axis_microvolt_per_K": {"best conducting": {"300 K": [691, 492, 297, 118], "600 K": [768, 570, 372, 179], "900 K": [808, 610, 412, 216]}, "second": {"300 K": [692, 494, 298, 113], "600 K": [762, 564, 366, 172], "900 K": [798, 599, 401, 204]}, "third": {"300 K": [677, 479, 286, 120], "600 K": [774, 576, 378, 190], "900 K": [812, 614, 416, 220]}}, "conductivity_over_relaxation_time_1e18_per_ohm_m_s": {"300 K": [0.012, 0.12, 1.2, 11], "600 K": [0.0096, 0.096, 0.95, 8.6], "900 K": [0.0077, 0.077, 0.77, 7.1]}, "conductivity_over_relaxation_time_by_axis_1e18_per_ohm_m_s": {"best conducting": {"300 K": [0.019, 0.19, 1.9, 17], "600 K": [0.015, 0.15, 1.5, 13], "900 K": [0.012, 0.12, 1.2, 11]}, "second": {"300 K": [0.014, 0.14, 1.3, 12], "600 K": [0.01, 0.1, 1.0, 9.2], "900 K": [0.0081, 0.081, 0.8, 7.4]}, "third": {"300 K": [0.0048, 0.048, 0.47, 3.8], "600 K": [0.0037, 0.037, 0.36, 3.3], "900 K": [0.0031, 0.031, 0.3, 2.9]}}, "fermi_level_below_the_valence_band_top_eV": {"300 K": [-0.14, -0.08, -0.02, 0.07], "600 K": [-0.34, -0.23, -0.1, 0.03], "900 K": [-0.57, -0.39, -0.21, -0.02]}, "conductivity_mass_in_electron_masses": {"300 K": [2.3, 2.3, 2.3, 2.6], "600 K": [2.9, 2.9, 3.0, 3.3], "900 K": [3.6, 3.6, 3.7, 3.9]}, "seebeck_mass_in_electron_masses": {"300 K": [4.6, 4.6, 4.6, 4.3], "600 K": [4.2, 4.2, 4.1, 4.0], "900 K": [3.7, 3.7, 3.7, 3.6]}, "highest_power_factor_over_relaxation_time_1e10_W_per_m_K2_s": {"300 K": 16, "600 K": 27, "900 K": 32}, "doping_at_that_power_factor_per_cm3": {"300 K": 5e+20, "600 K": 1e+21, "900 K": 1e+21}, "seebeck_coefficient_at_that_power_factor_microvolt_per_K": {"300 K": 164, "600 K": 178, "900 K": 212}, "gap_of_these_bands_eV": 4.55}, "structure": {"cell": {"a": 8.116, "b": 11.36, "c": 6.063, "beta": 119.63}, "sites": [["Cd", "4e", 0, 0.0869, 0.25], ["Se", "8f", 0.1449, 0.3576, 0.1197], ["O", "4e", 0, 0.4149, 0.25], ["O", "8f", 0.1596, 0.0657, 0.6826], ["O", "8f", 0.2002, 0.2212, 0.2302]], "relaxed_in": "r²SCAN", "starting_structure": "a measured one from the Crystallography Open Database"}, "ground_state": {"method": "r²SCAN", "program": "dft", "energy_above_hull_meV_per_atom": 0, "magnetic_order": "none"}, "notes_on_the_results": {"notes": ["The bands are r²SCAN's, corrected by a fit to HSE06's own levels at 38 k-points. Near the edges the fit misses a point that is left out of it by about 3 meV, on average.", "The bands have a gap of 4.55 eV, against a gap of 3.57 eV in r²SCAN with spin–orbit coupling.", "Within 0.3 eV of their top, the valence bands have maxima at a point near k = (0.45, 0.02, 0.14) (2 valleys), at a point near k = (0.83, 0, −0.24) (2 valleys, 0.04 eV lower) and at the zone-boundary point k = (0.5, 0.5, 0) (2 valleys, 0.11 eV lower). Here k is in the reciprocal axes of the conventional cell. Valleys with a barrier of under 15 meV between them count as one.", "The highest power factor is sought among the dopings of 10¹⁷ to 10²¹ per cm³ that give the coefficient the carriers' own sign, and leave the Fermi level within 0.5 eV of the gap. At 600 and 900 K it is still rising at one of those limits."]}, "run_times": {"this_property": ["r²SCAN+SOC single point with band energies, 7 runs (16 atoms, 45 k-points): from 14 s (bands at 16 k-points) to 41 s (bands at 75 k-points) on 16 vCPUs (AMD EPYC), summing to 3.1 min.", "Gaussian-process model of a hybrid's correction to the bands, 3 runs: 1 to 2 s each on 4 vCPUs (AMD EPYC), summing to 4 s.", "HSE06+SOC single point with band energies, 3 runs (16 atoms, 16 k-points, light settings): from 1.7 min to 1.8 min (both of those: bands at 9 k-points) on 16 vCPUs (AMD EPYC), summing to 5.2 min.", "BoltzTraP2, band interpolation and Boltzmann transport (16 atoms, 11 bands, 270 irreducible k-points): 5 s on 4 vCPUs (AMD EPYC).", "BoltzTraP2, band interpolation and search for valleys (16 atoms, 11 bands, 270 irreducible k-points): 2 s on 4 vCPUs (AMD EPYC).", "Together these used 2.2 vCPU-hours."]}}